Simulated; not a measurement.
{"formula": "Ir7Al", "space_group": "Fm-3m", "property": "Mössbauer parameters", "of": {"nucleus": "193Ir"}, "method": {"name": "r²SCAN", "program": "dft", "known_error": "These runs use's own PAW data, which differ from the ground state's."}, "notes": ["Spin–orbit coupling is left out, which can move the gradients at and beside Ir. In our tests it moved some heavy elements' by next to nothing, and Bi's in Bi₂Se₃ by over half."], "values": {"sites": {"Ir1": {"isomer_shift_mm_per_s": 0.23, "quadrupole_splitting_mm_per_s": 0}, "Ir2": {"isomer_shift_mm_per_s": 0.02, "quadrupole_splitting_mm_per_s": 1.95, "Vzz_1e21_V_per_m2": 12.5, "asymmetry": 0.29, "Vzz_axis": "along ⟨110⟩ (towards a neighbouring Ir)"}}, "mean_isomer_shift_mm_per_s": 0.05}, "structure": {"cell": {"a": 7.672}, "sites": [["Ir", "4a", 0, 0, 0], ["Ir", "24d", 0, 0.25, 0.25], ["Al", "4b", 0.5, 0.5, 0.5]], "relaxed_in": "r²SCAN", "starting_structure": "a calculated one from the Alexandria database"}, "ground_state": {"method": "r²SCAN", "program": "dft", "energy_above_hull_meV_per_atom": 11, "magnetic_order": "none"}, "notes_on_the_results": {"notes": ["The parameters are for atoms at rest. Velocities are for the γ ray of 73 keV. The splitting has the sign of eQVzz, for the ground level's tabulated quadrupole moment Q of +751 mb (Stone, IAEA, INDC(NDS)-0833, 2021). A site's number counts its element's sites in the structure's order.", "By Löwdin's projections in the DFT code, Ir1's d orbitals hold 7.84 electrons; Ir2's d orbitals hold 7.92 electrons, and dxy + dx²−y² − (dxz + dyz)/2 − dz² is +0.17, with z along the axis of Vzz. These counts move charge from anions to cations, so they compare only between sites with like neighbours, and to about 0.03 electron. A positive imbalance makes Vzz more positive, but uneven p orbitals, which aren't counted, often outweigh it.", "The isomer shift is against Ir metal, from the density at the nucleus by a straight line that is fitted to the measured shifts of 7 sites. So few sites make the known error itself unsure, and five of them are complex ions, which we calculated in salts of our own choice."]}, "run_times": {"this_property": ["r²SCAN single point with electric field gradients (8 atoms, 15×15×15 k-mesh): 53 s on 4 vCPUs (Intel Xeon).", "r²SCAN single point with electric field gradients on a coarser k-mesh as a check (8 atoms, 12×12×12 k-mesh): 31 s on 4 vCPUs (Intel Xeon).", "r²SCAN single point (8 atoms, 9×9×9 k-mesh): 4 s on 4 vCPUs (AMD EPYC).", "Together these used 5.9 vCPU-minutes."]}}